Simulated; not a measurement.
{"formula": "CoFeTa4O12", "space_group": "Cmmm", "property": "band gap", "method": {"name": "HSE06, without phonons or spin–orbit coupling, but for the values that name the coupling", "program": "dft", "known_error": "In our tests on 44 magnetic insulators of 3d metals, HSE06 missed the measured gap, mostly an edge of absorption, by 0.7 eV on average, and was usually too wide."}, "notes": ["Excitations within a partly filled d shell can absorb light far below this gap.", "That is with the moments along c, and is only an estimate, since a magnet's band edges may be other states in the two methods.", "The remaining notes are on the crystal's structure and ground state.", "r²SCAN+U can choose the wrong magnetic order, or give one to a crystal that really has none."], "values": {"band_gap_eV": 2.58, "gap_type": null, "least_direct_gap_eV": null, "band_gap_with_spin_orbit_eV": 2.57, "sizes_of_the_largest_moments_within_atomic_spheres_μB": {"Fe": 3.49, "Co": 2.65}}, "structure": {"cell": {"a": 6.718, "b": 6.745, "c": 9.182}, "sites": [["Co", "2a", 0, 0, 0], ["Fe", "2c", 0.5, 0, 0.5], ["Ta", "4k", 0, 0, 0.3302], ["Ta", "4l", 0, 0.5, 0.1685], ["O", "4h", 0.1889, 0, 0.5], ["O", "4i", 0, 0.3119, 0], ["O", "8n", 0, 0.2932, 0.32], ["O", "8o", 0.2046, 0, 0.1769]], "relaxed_in": "r²SCAN+U (U = 2.3 eV on Co and 2.5 eV on Fe)", "starting_structure": "a calculated one from the Materials Project"}, "ground_state": {"method": "r²SCAN+U", "program": "dft", "energy_above_hull_meV_per_atom": 0, "band_gap_eV": 2.08, "band_gap_with_spin_orbit_eV": 2.07, "magnetic_order": "antiferromagnetic"}, "notes_on_the_results": {"notes": ["Whether the gap is direct is left open, since the calculated cell, of 36 atoms, is nearly 6 copies of a smaller one, whose bands it folds together.", "The gap with spin–orbit coupling is HSE06's, less the 0.01 eV that the coupling takes from the gap in r²SCAN+U on this structure."]}, "run_times": {"this_property": ["HSE06 single point with band energies (36 atoms, 20 k-points, bands at 9 k-points, spin-polarised): 3.3 min on 16 vCPUs (AMD EPYC)."]}}